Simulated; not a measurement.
{"material": "amorphous C₅₀Si₅₀ at 2.617 g/cm³", "family": "covalent amorphous films", "design": {"base": "C", "second": "Si", "second_percent": 50, "third": null, "third_percent": 0, "fourth": null, "fourth_percent": 0, "packing": 101}, "nominal_atomic_percent": {"C": 50.0, "Si": 50.0}, "method": "One cell of this glass, which learned potentials quenched from the melt and DFT then relaxed. One cell's values scatter about the glass's. Springs hindered gas molecules from forming while it was hot, and where there is Si they also hinder any O from bonding to C or H. The density is an input. So fast a quench leaves far more dangling bonds than a real film has, and the composition may really crystallise or unmix. VASP then calculated the cells in r²SCAN+rVV10 at one k-point, without spin. A cell counts as relaxed if no force is over 0.15 eV/Å. A learned potential proposes how the ions follow a strain or a field, and directions in which it slides are pinned. That can leave one cell's modulus a fifth too high. The moduli are Voigt's averages, an upper bound. Neighbours are counted within 0.4 Å of the sum of their covalent radii but not across four-membered rings, and their means are over the atoms other than hydrogen. The mean bond length averages each kind of bond's median, and leaves out bonds to hydrogen. The formation energy is from the elements' crystals and molecules, whose runs had their own cutoff and k-meshes, with no correction. The electrons' responses are plain r²SCAN's. The spectrum is of independent electrons on a finer mesh, with the empty bands raised by HSE06's shift. The index is at 633 nm, from ε∞ in a finite field, with that spectrum's dispersion. A defect's absorption can pull a cell's index below √ε∞.", "check_against_measurements": {"summary": "Against measurements on deposited films, at their measured densities, this method's mean error, and its root-mean-square error in a change, were: Young's modulus 15% high and 31% (9 cases, and 4 with no value); index 31% high and 76% (10 cases, and 7 with no value); dielectric constant κ 4% low and 23% (13 cases, and 1 with no value). Over amorphous materials of all sorts, they were 1% high and 2% for 50 bond lengths, and 1% high and 13% for 53 coordination numbers. The index did no better than predicting no change. No formation energy or thermal conductivity was compared.", "properties": {"Young's modulus": {"bar": "missed, with an error in a change of 31%, against a bar of 22% and 143% for predicting no change", "least_change_taken_as_resolved": "37%"}, "dielectric constant κ": {"bar": "missed, with an error in a change of 23%, against a bar of 15% and 40% for predicting no change", "least_change_taken_as_resolved": "27%"}, "mean bond length": {"bar": "missed, with an error in a change of 2.7% among films, against a bar of 2% and 22% for predicting no change", "least_change_taken_as_resolved": "4%"}, "mean coordination number": {"bar": "missed, with an error in a change of 13% (15% among films), against a bar of 10% and 69% for predicting no change", "least_change_taken_as_resolved": "17%"}}, "failed": {"refractive index": "an error in a change of 76%, against a bar of 3.5% and 18% for predicting no change"}}, "atoms_in_the_cell": {"C": 50, "Si": 50}, "density_g_per_cm3": 2.617, "youngs_modulus_gpa": 243.91, "mean_coordination": 3.88, "mean_bond_length_angstrom": 1.929, "formation_energy_ev_per_atom": 0.167, "pressure_gpa": -12.162, "static_dielectric_constant": 12.268, "refractive_index": 2.813, "bulk_modulus_gpa": 107.821, "shear_modulus_gpa": 108.6, "electronic_dielectric_constant": 7.031, "hse06_gap_between_levels_at_gamma_ev": 1.605, "failures": [], "structure_from_the_learned_potential": {"cubic_cell_side_angstrom": 10.835, "positions_angstrom": {"C": [[0.923, 5.949, 4.85], [5.865, 8.674, 8.186], [6.522, 8.365, 4.716], [9.636, 5.903, 9.853], [7.991, 6.822, 7.195], [2.932, 9.979, 1.383], [2.984, 5.268, 2.387], [1.863, 5.049, 10.291], [3.409, 10.197, 9.288], [6.975, 6.794, 10.44], [3.592, 7.858, 4.239], [9.64, 8.605, 4.518], [0.072, 0.2, 2.371], [6.283, 9.312, 1.381], [6.553, 0.808, 8.689], [5.918, 6.303, 2.557], [5.968, 3.551, 3.308], [1.619, 1.213, 7.231], [3.319, 7.287, 7.461], [9.224, 1.441, 8.188], [5.329, 5.559, 8.402], [2.333, 2.348, 1.101], [4.478, 10.156, 6.323], [8.628, 9.3, 9.376], [2.536, 4.299, 7.161], [5.239, 5.53, 5.589], [10.507, 0.679, 5.391], [10.413, 3.718, 6.311], [8.781, 4.77, 4.22], [0.445, 6.34, 7.753], [8.496, 5.072, 1.347], [7.924, 9.928, 6.423], [8.151, 10.826, 3.42], [7.348, 3.422, 9.826], [5.358, 1.481, 0.803], [4.072, 7.4, 10.701], [0.587, 0.205, 10.208], [10.313, 3.015, 10.569], [9.479, 8.535, 0.998], [0.792, 3.061, 3.625], [3.204, 2.358, 9.199], [4.297, 2.303, 5.65], [1.433, 8.874, 6.283], [1.17, 8.124, 9.74], [4.714, 4.405, 0.398], [1.166, 8.151, 3.146], [5.172, 0.284, 3.343], [7.102, 3.627, 6.634], [2.319, 0.119, 4.342], [8.435, 0.73, 0.367]], "Si": [[6.558, 5.469, 6.99], [9.065, 10.436, 4.988], [1.007, 3.559, 0.344], [5.317, 7.013, 4.23], [8.67, 4.033, 5.793], [10.502, 9.209, 10.2], [4.665, 7.34, 8.775], [10.594, 1.858, 6.872], [10.358, 8.894, 2.673], [8.675, 6.647, 0.447], [5.536, 3.597, 5.226], [2.239, 6.612, 3.588], [6.615, 9.816, 3.286], [1.99, 3.628, 2.462], [10.63, 4.428, 4.343], [2.47, 3.968, 8.948], [2.151, 0.666, 8.995], [6.108, 4.923, 10.0], [1.308, 10.693, 5.937], [9.921, 1.361, 10.014], [4.952, 10.376, 8.317], [3.332, 8.577, 6.037], [1.556, 7.84, 7.84], [3.328, 5.705, 0.447], [0.94, 5.053, 6.528], [5.801, 7.502, 0.934], [4.891, 4.79, 2.266], [8.94, 4.183, 10.658], [8.161, 10.684, 8.119], [1.48, 0.499, 1.078], [8.182, 8.132, 5.621], [9.12, 0.599, 2.08], [9.493, 6.217, 8.064], [3.059, 2.465, 6.951], [4.768, 10.588, 1.486], [0.625, 6.291, 9.664], [3.954, 5.58, 7.024], [7.398, 7.92, 8.877], [4.096, 0.6, 4.923], [6.853, 1.586, 10.466], [3.967, 2.603, 0.116], [2.886, 8.923, 10.54], [0.71, 1.194, 3.865], [0.466, 7.87, 4.919], [5.772, 1.866, 2.614], [7.479, 2.469, 8.151], [8.025, 9.664, 0.371], [7.543, 4.958, 2.855], [2.581, 9.344, 3.209], [6.125, 9.327, 6.31]]}}, "structure_relaxed_by_dft": {"cubic_cell_side_angstrom": 10.835, "positions_angstrom": {"C": [[0.891, 5.967, 4.858], [5.863, 8.648, 8.167], [6.519, 8.363, 4.704], [9.667, 5.881, 9.866], [7.978, 6.784, 7.222], [2.931, 9.976, 1.39], [2.941, 5.265, 2.401], [1.952, 5.041, 10.208], [3.406, 10.224, 9.281], [6.977, 6.779, 10.431], [3.583, 7.862, 4.246], [9.636, 8.618, 4.523], [0.049, 0.163, 2.387], [6.291, 9.308, 1.364], [6.54, 0.793, 8.701], [5.921, 6.309, 2.545], [5.998, 3.546, 3.309], [1.612, 1.282, 7.201], [3.314, 7.295, 7.454], [9.213, 1.427, 8.184], [5.262, 5.503, 8.435], [2.359, 2.345, 1.306], [4.481, 10.161, 6.319], [8.629, 9.286, 9.375], [2.531, 4.324, 7.058], [5.24, 5.54, 5.57], [10.484, 0.702, 5.402], [10.354, 3.765, 6.368], [8.728, 4.767, 4.246], [0.44, 6.38, 7.76], [8.555, 5.054, 1.366], [7.915, 9.909, 6.43], [8.13, 0.028, 3.424], [7.404, 3.413, 9.841], [5.386, 1.475, 0.825], [4.075, 7.404, 10.708], [0.598, 0.2, 10.204], [10.445, 3.008, 10.531], [9.481, 8.534, 0.992], [0.75, 3.088, 3.677], [2.864, 2.442, 9.572], [4.258, 2.315, 5.532], [1.434, 8.9, 6.293], [1.192, 8.12, 9.755], [4.729, 4.399, 0.44], [1.161, 8.155, 3.15], [5.167, 0.256, 3.337], [7.046, 3.593, 6.634], [2.3, 0.125, 4.336], [8.448, 0.739, 0.365]], "Si": [[6.527, 5.44, 7.009], [9.052, 10.446, 4.985], [1.348, 3.243, 10.717], [5.315, 7.02, 4.21], [8.621, 4.038, 5.823], [10.515, 9.2, 10.208], [4.65, 7.324, 8.78], [10.554, 1.884, 6.879], [10.35, 8.901, 2.672], [8.68, 6.619, 0.448], [5.56, 3.616, 5.209], [2.211, 6.621, 3.595], [6.61, 9.819, 3.281], [2.029, 3.59, 2.594], [10.57, 4.45, 4.373], [2.76, 4.077, 8.844], [2.156, 0.709, 9.0], [6.148, 4.9, 10.047], [1.288, 10.711, 5.931], [9.932, 1.37, 10.009], [4.954, 10.37, 8.316], [3.33, 8.587, 6.038], [1.554, 7.87, 7.854], [3.329, 5.702, 0.459], [0.889, 5.101, 6.54], [5.799, 7.497, 0.915], [4.898, 4.788, 2.286], [9.065, 4.173, 10.686], [8.147, 10.672, 8.125], [1.473, 0.467, 1.115], [8.173, 8.122, 5.62], [9.113, 0.607, 2.075], [9.502, 6.211, 8.088], [2.843, 2.561, 6.532], [4.773, 10.584, 1.482], [0.656, 6.266, 9.657], [3.939, 5.614, 6.95], [7.399, 7.905, 8.884], [4.088, 0.557, 4.892], [6.876, 1.592, 10.476], [3.957, 2.614, 0.298], [2.886, 8.935, 10.538], [0.682, 1.195, 3.862], [0.467, 7.89, 4.933], [5.815, 1.841, 2.639], [7.486, 2.449, 8.161], [8.029, 9.658, 0.371], [7.543, 4.967, 2.838], [2.577, 9.343, 3.216], [6.119, 9.311, 6.308]]}}, "run_times": ["melt and quenches on learned NEPs in LAMMPS, and an anneal on PET-MAD-S 1.6, 6 runs (100 atoms): 2,652 to 6,250 s each on 4 vCPUs (AMD EPYC, Intel Xeon).", "r²SCAN+rVV10 relaxation in VASP, 6 runs (100 atoms): 205 to 890 s each on 16 vCPUs (AMD EPYC, Intel Xeon).", "r²SCAN response to a field in VASP, 3 runs (100 atoms): 686 to 923 s each on 16 vCPUs (AMD EPYC, Intel Xeon).", "r²SCAN+rVV10 force constants in VASP, 3 runs (100 atoms): 336 to 644 s each on 16 vCPUs (AMD EPYC, Intel Xeon).", "r²SCAN+rVV10 elastic constants in VASP, 6 runs (100 atoms): 518 to 1,117 s each on 16 vCPUs (AMD EPYC, Intel Xeon).", "HSE06 levels in VASP, 4 runs (100 atoms): 75 to 1,003 s each on 16 vCPUs (AMD EPYC, Intel Xeon).", "r²SCAN optical spectrum in VASP, 4 runs (100 atoms): 268 to 533 s each on 16 vCPUs (AMD EPYC, Intel Xeon).", "r²SCAN response to a field in VASP, with no result: 80 s on 16 vCPUs (AMD EPYC)."]}